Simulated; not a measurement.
{"formula": "Cs2InVI6", "space_group": "C2/m", "property": "band gap", "method": {"name": "HSE06, without phonons or spin–orbit coupling, but for the values that name the coupling", "program": "dft", "known_error": "In our tests on 44 magnetic insulators of 3d metals, HSE06 missed the measured gap, mostly an edge of absorption, by 0.7 eV on average, and was usually too wide."}, "notes": ["Whether the gap is direct is judged in the zone of the magnetic cell, which is twice as large as the crystal's primitive cell and folds its bands.", "HSE06 can hold up moments and open a false gap in a compound that is really a metal, as many with one d electron or a mixed valence are.", "That is with the moments along c, and is only an estimate, since a magnet's band edges may be other states in the two methods.", "The remaining notes are on the crystal's structure and ground state.", "r²SCAN+U+rVV10 can choose the wrong magnetic order, or give one to a crystal that really has none.", "With a U, an order of the d orbitals can distort a crystal far more than it really does."], "caution": "The crystal's structure or ground state is in some doubt; see the notes after the results.", "structure": {"cell": {"a": 14.558, "b": 8.386, "c": 8.544, "beta": 125.51}, "sites": [["Cs", "4i", 0.2512, 0, 0.7501], ["In", "2a", 0, 0, 0], ["V", "2d", 0, 0.5, 0.5], ["I", "4i", 0.2671, 0, 0.2242], ["I", "8j", 0.0213, 0.2638, 0.2912]], "relaxed_in": "r²SCAN+U+rVV10 (U = 1 eV on V)", "starting_structure": "a calculated one from the Open Quantum Materials Database"}, "values": {"band_gap_eV": 1.07, "gap_type": "indirect, but nearly direct", "least_direct_gap_eV": 1.09, "band_gap_with_spin_orbit_eV": 1.02, "sizes_of_the_largest_moments_within_atomic_spheres_μB": {"V": 2.06}}, "ground_state": {"method": "r²SCAN+U+rVV10", "program": "dft", "energy_above_hull_meV_per_atom": 107, "band_gap_eV": 0.35, "band_gap_with_spin_orbit_eV": 0.29, "magnetic_order": "antiferromagnetic"}, "notes_on_the_results": {"notes": ["The gap with spin–orbit coupling is HSE06's, less the 0.05 eV that the coupling takes from the gap in r²SCAN+U+rVV10 on this structure.", "The coupling changes the ground state's gap by at most a third, and on average narrows its direct gaps by under a third of the least one, so the bands are taken not to be inverted by it.", "The remaining notes are on the crystal's structure and ground state.", "The crystal's relaxation began in space group Fm-3m with 10 atoms in the primitive cell, and didn't keep that symmetry.", "The ground state's band edges weren't searched for again with spin–orbit coupling, so its gap with that may be too wide."]}, "run_times": {"this_property": ["HSE06 single point with band energies (20 atoms, 15 k-points, bands at 5 k-points, spin-polarised): 2.5 min on 32 vCPUs (Intel Xeon)."]}}